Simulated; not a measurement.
{"formula": "Sc4PCl6", "space_group": "Pbam", "property": "band gap", "method": {"name": "HSE06, without phonons or spin–orbit coupling", "program": "dft", "known_error": "In our tests HSE06 closed several narrow gaps, of up to 0.3 eV, and an optical one of 0.75 eV. A zero can also be false where the real crystal has a lower symmetry."}, "notes": ["The calculation keeps the crystal's symmetry, so it could miss a gap that needs orbitals or charges to order, or atoms to pair."], "structure": {"cell": {"a": 11.833, "b": 12.471, "c": 3.658}, "sites": [["Sc", "4g", 0.1244, 0.1581, 0], ["Sc", "4h", 0.1167, 0.9173, 0.5], ["P", "2a", 0, 0, 0], ["Cl", "4g", 0.2474, 0.8305, 0], ["Cl", "4h", 0.0101, 0.2564, 0.5], ["Cl", "4h", 0.2438, 0.5828, 0.5]], "relaxed_in": "r²SCAN+rVV10", "starting_structure": "a calculated one from the Alexandria database"}, "values": {"band_gap_eV": 0.0}, "ground_state": {"method": "r²SCAN+rVV10", "program": "dft", "energy_above_hull_meV_per_atom": 0, "band_gap_eV": 0.0, "magnetic_order": "none"}, "run_times": {"this_property": ["HSE06 single point with band energies (22 atoms, 32 k-points, bands at 4 k-points): 35 s on 32 vCPUs (AMD EPYC)."]}}